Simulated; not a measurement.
{"formula": "Gd2Zr2O7", "space_group": "P2_1/c", "property": "Mössbauer parameters", "of": {"nucleus": "155Gd"}, "method": {"name": "r²SCAN", "program": "dft", "known_error": "In our tests its isomer shifts missed 17 measured ones by 0.02 mm/s on average, of a range of 0.7."}, "notes": ["The parameters are for atoms at rest. Velocities are for the γ ray of 86.5 keV. The coupling is eQVzz, for the ground level's tabulated quadrupole moment Q of +1270 mb (Stone, IAEA, INDC(NDS)-0833, 2021). A site's number counts its element's sites in the structure's order.", "The isomer shift is against a source in SmPd₃, from the density at the nucleus by a straight line that is fitted to the measured shifts of 17 sites. Thirteen of those sites are in closely related silicides, and none is in an oxide. In our tests on three metals, Vzz was 0.4 to 1.6 times the measured one.", "Spin–orbit coupling is left out, which can move the gradients at and beside Gd. In our tests it moved some heavy elements' by next to nothing, and Bi's in Bi₂Se₃ by over half.", "The gradients are those of the magnetic state, whose order, uneven filling of the orbitals or slight distortion can give a site a gradient or an asymmetry that the structure's symmetry forbids.", "Where the asymmetry is near 1, the signs and Vzz's axis say little.", "The remaining notes are on the crystal's structure and ground state.", "The gap in r²SCAN is typically 20 to 30% too narrow, by our tests.", "r²SCAN can choose the wrong magnetic order, or give one to a crystal that really has none."], "caution": "The crystal's structure or ground state is in some doubt; see the notes after the results.", "values": {"sites": {"Gd1": {"isomer_shift_mm_per_s": 0.53, "quadrupole_coupling_mm_per_s": -5.8, "Vzz_1e21_V_per_m2": -13.2, "asymmetry": 0.16, "Vzz_axis": "at 50° to its shortest bond (to O)"}, "Gd2": {"isomer_shift_mm_per_s": 0.51, "quadrupole_coupling_mm_per_s": 8.93, "Vzz_1e21_V_per_m2": 20.3, "asymmetry": 0.92, "Vzz_axis": "towards a neighbouring O"}}, "mean_isomer_shift_mm_per_s": 0.52}, "structure": {"cell": {"a": 7.233, "b": 6.78, "c": 12.784, "beta": 105.23}, "sites": [["Gd", "4e", 0.0299, 0.0926, 0.3591], ["Gd", "4e", 0.1795, 0.1379, 0.1111], ["Zr", "4e", 0.3071, 0.5889, 0.3884], ["Zr", "4e", 0.4414, 0.6083, 0.1066], ["O", "4e", 0.0655, 0.7366, 0.8287], ["O", "4e", 0.0873, 0.0853, 0.9212], ["O", "4e", 0.1812, 0.052, 0.5425], ["O", "4e", 0.2975, 0.1403, 0.2951], ["O", "4e", 0.3106, 0.596, 0.232], ["O", "4e", 0.4088, 0.5797, 0.5759], ["O", "4e", 0.453, 0.6592, 0.9394]], "relaxed_in": "r²SCAN", "starting_structure": "a calculated one from the Alexandria database"}, "ground_state": {"method": "r²SCAN", "program": "dft", "energy_above_hull_meV_per_atom": 98, "magnetic_order": "ferrimagnetic", "kind_of_order_is_decided_in_this_method": false}, "notes_on_the_results": {"notes": ["No hyperfine field is given, since in our tests at Eu and Gd its contact part was 3 to 8 times the whole measured field.", "The remaining notes are on the crystal's structure and ground state.", "Another structure of this formula, one from the Materials Project in space group Fd-3m, lies 79 meV per atom below the crystal.", "The magnetic order is undecided, since the lowest states are too close to rank with confidence. Its opposed Gd moments are equal, as in an antiferromagnet, and it counts as ferrimagnetic only because no symmetry relates their sites."]}, "run_times": {"this_property": ["r²SCAN single point with electric field gradients (44 atoms, 72 k-points, spin-polarised): 2.0 min on 16 vCPUs (Intel Xeon)."]}}